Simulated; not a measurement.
{"formula": "WFe2Ni9", "space_group": "P4/mmm", "property": "magnetocrystalline anisotropy and orbital moments", "method": {"name": "r²SCAN with spin–orbit coupling, in the projected form, by second variation, summed by tetrahedra", "program": "dft", "known_error": "On 20 ferromagnetic metals in our tests, given their measured structures and orders, it had the measured easy direction for 16 and the anisotropy constant within a factor of two for 10, but another order can reverse its sign. r²SCAN has no unique form for spins that can tilt. On 60 random magnets with small cells, in the DFT code but with smearing, older PAW data and coarser k-meshes, the spin–orbit part in its multicollinear form, which we trust less, differed from the projected form's by a median of 21%, and had the other sign for 6. In the projected form, second variation came within 10% of self-consistent runs for 56 of the 58 of those that had both."}, "notes": ["These values belong to the calculated collinear order, which may well not be the real one, and another order would have others.", "With so heavy an element, second variation can be a third off a self-consistent result.", "The anisotropy is for 0 K, and includes the dipolar energy. We haven't tested the orbital moments against measurements.", "The remaining notes are on the crystal's structure and ground state.", "r²SCAN puts the magnetic metals Cr, Fe and Co too low in energy beside many of their compounds, so one that has been made can seem unstable, most of all where that element is among its competing phases.", "r²SCAN can give a metal moments that are too large, or that the real one lacks, and can choose the wrong order."], "caution": "The crystal's structure or ground state is in some doubt; see the notes after the results.", "values": {"anisotropy_constant_MJ_per_m3": -0.96, "anisotropy_energy_meV_per_magnetic_atom": -0.13, "easy_plane_at_right_angles_to": "c", "direction_is_clear_of_the_k_point_error": true, "orbital_moments_μB": {"spins along c": {"Fe": 0.062, "Ni2": 0.043, "Ni3": 0.041, "Ni4": 0.023}, "spins along a": {"Fe": 0.059, "Ni2": 0.045, "Ni3": 0.041, "Ni4": 0.03}}}, "structure": {"cell": {"a": 3.548, "c": 10.606}, "sites": [["W", "1a", 0, 0, 0], ["Fe", "2g", 0, 0, 0.3395], ["Ni", "1c", 0.5, 0.5, 0], ["Ni", "2e", 0, 0.5, 0.5], ["Ni", "2h", 0.5, 0.5, 0.3346], ["Ni", "4i", 0, 0.5, 0.1688]], "relaxed_in": "r²SCAN", "starting_structure": "a calculated one from the Alexandria database"}, "ground_state": {"method": "r²SCAN", "program": "dft", "energy_above_hull_meV_per_atom": 43, "magnetic_order": "antiferromagnetic", "kind_of_order_is_decided_in_this_method": false}, "notes_on_the_results": {"notes": ["In the calculated order, spins are parallel out to 6.63 Å, and opposed in 1/5 of the Ni3–Ni3 pairs at 7.10 Å and in all of the Fe–Fe pairs at 7.20 Å. That leaves out the Ni atoms with smaller moments. An element's sites are numbered as they come in the structure. The real crystal's pattern can be another.", "Spin–orbit coupling is added to the collinear state by second variation. In r²SCAN the spin moments within atomic spheres are Fe ±3.25, Ni2 ±0.75, Ni3 ±0.70, Ni4 ±0.38 μB. The magnetic atoms are taken to be those of Fe, Ni2 and Ni3.", "The spins lie in the plane at right angles to c. Along c they cost 0.134 meV per magnetic atom more, so K = −0.96 MJ/m³, to within about 0.08 from the k-points and how they are summed.", "In meV per magnetic atom, the energy along a less that along c is made of −0.047 from spin–orbit coupling in second variation with smearing, −0.023 from removing the smearing and −0.063 from the dipolar fields between the atoms (without a sample's shape). Half the change in each element's spin–orbit energy is W −0.045, Fe +0.018, Ni −0.024. That splits what two elements cause together equally between them, and would add up to the first part if second order were exact.", "Orbital moments are means over a site's atoms, projected on orthogonalised (Löwdin) atomic orbitals, in second variation, and positive where parallel to the atom's spin.", "The dipolar part is summed over the spin density of the run without spin–orbit coupling. It leaves out each atom's field on itself, taking an atom to be all the points that lie nearest to it.", "In its projected form, r²SCAN sees the spin density only along the direction that is being tested, so a tilt of the spins away from that direction has no exchange field.", "The finest k-mesh has 4,374 points. The directions' energies are summed on it by tetrahedra, which have no smearing but converge more slowly with the k-mesh. The density, the spin and orbital moments and the elements' shares have a Gaussian smearing of 0.1 eV. The PAW data and the cutoff, of 561 eV, are the defaults of the DFT code.", "The remaining notes are on the crystal's structure and ground state.", "The magnetic order is undecided, since the lowest states are too close to rank with confidence."]}, "run_times": {"this_property": ["r²SCAN single point (24 atoms, 162 k-points, spin-polarised): 57 s on 8 vCPUs (Intel Xeon).", "NumPy and SciPy, dipolar sum over the spin density: 15 s on 8 vCPUs (Intel Xeon).", "r²SCAN single point with force-theorem magnetic anisotropy, continued from the converged state, 3 runs (24 atoms, 162 k-points, spin-polarised): from 3.0 min to 21 min (4,374-point k-mesh for the non-self-consistent bands) on 8 vCPUs (Intel Xeon), summing to 35 min.", "Together these used 4.8 vCPU-hours."]}}